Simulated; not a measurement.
{"formula": "La3Pd6Sn5", "space_group": "Pmmn", "property": "orbital make-up of the electronic states", "method": {"name": "r²SCAN, with Löwdin's projections of the states", "program": "our DFT code", "known_error": "In our tests on 61 crystals, our DFT code and VASP agreed within 0.05 eV on a centre and 1 point on a share nine times in ten, but another choice of orbitals often changes a share by 10 to 60% of itself, and typically moves a centre by 0.1 eV, or by 0.3 for an early metal's d and 0.7 for a metal's p."}, "notes": ["Our DFT code projects the states on free atoms' orbitals, made orthogonal by Löwdin's method, and our own script averages over energy, so counts and shares are approximate.", "A shell's centre is the mean energy of the middle 80% of its filled states, over all its element's atoms, and its marks are the means around their 10% and 90% points. Its count includes its share of the bonds, so a formally empty shell has one too.", "Energies are from the Fermi level, and states are counted down to −12 eV, or −17 for La 5d, Sn 5s and Sn 5p. A shell may have gaps between its marks, so its centre is a mean and needn't be a level. Weight in a distant band can pull a mark far out, and the centre too.", "Densities of states are of both spins, and are converged to about 5%, except beside narrow peaks and in dips. Those at the Fermi level are averaged over about 0.1 eV, so beside a steep edge they take in its tail.", "The rest of the states lies in shells that aren't named, such as most elements' outer s, or in no orbital, as between the atoms. Most metals' empty p shells aren't projected on, so their neighbours' counts and shares take in part of that weight.", "The d shell of La is wide enough to take in part of the neighbours' states, so its weight in the filled states and at the Fermi level can be too high.", "The f shell of La is empty in the free atom, so its count is mixed in from other states, and its weight in the filled states and at the Fermi level depends much on the projection.", "These states are calculated without spin–orbit coupling, which would split Sn 5p."], "structure": {"origin_choice": 2, "cell": {"a": 4.529, "b": 13.92, "c": 9.873}, "sites": [["La", "2a", 0.25, 0.25, 0.2288], ["La", "4e", 0.25, 0.5696, 0.2522], ["Pd", "2b", 0.25, 0.75, 0.0279], ["Pd", "2b", 0.25, 0.75, 0.5099], ["Pd", "4e", 0.25, 0.1101, 0.986], ["Pd", "4e", 0.25, 0.5609, 0.6089], ["Sn", "2a", 0.25, 0.25, 0.7965], ["Sn", "4e", 0.25, 0.1301, 0.5178], ["Sn", "4e", 0.25, 0.5774, 0.8845]], "relaxed_in": "r²SCAN", "starting_structure": "a calculated one from the Alexandria database"}, "values": {"filled_shells": {"La 5d": {"electrons_per_atom": 2.1, "centre_eV": -2.43, "lower_mark_eV": -6.6, "upper_mark_eV": -0.4}, "La 4f": {"electrons_per_atom": 0.2, "centre_eV": -1.86, "lower_mark_eV": -4.5, "upper_mark_eV": -0.3}, "Pd 4d": {"electrons_per_atom": 9.3, "centre_eV": -3.09, "lower_mark_eV": -4.3, "upper_mark_eV": -1.7}, "Sn 5s": {"electrons_per_atom": 1.4, "centre_eV": -7.51, "lower_mark_eV": -8.9, "upper_mark_eV": -2.4}, "Sn 5p": {"electrons_per_atom": 2.7, "centre_eV": -2.66, "lower_mark_eV": -4.9, "upper_mark_eV": -0.5}}, "states_at_the_fermi_level_per_eV_per_atom": 0.48, "mean_states_per_eV_per_atom_in_ranges_from_the_fermi_level": {"−1.5 to 0 eV": 0.6, "−0.3 to 0 eV": 0.45, "0 to 0.3 eV": 0.51, "0 to 1.5 eV": 0.45}, "shares_at_the_fermi_level_percent": {"Sn 5p": 37, "La 5d": 27, "Pd 4d": 21, "La 4f": 3, "Sn 5s": 3, "the rest": 8}, "states_at_the_fermi_level_per_eV_per_atom_of_its_element": {"La 5d": 0.61, "La 4f": 0.078, "Pd 4d": 0.24, "Sn 5s": 0.038, "Sn 5p": 0.51}}, "ground_state": {"method": "r²SCAN", "program": "our DFT code", "energy_above_hull_meV_per_atom": 19, "magnetic_order": "none"}, "notes_on_the_results": {"notes": ["Within 1.5 eV of the Fermi level the density of states, per eV and atom and averaged over about 0.1 eV, is highest (0.77) at −0.65 eV. Within 1.5 eV of the Fermi level it is lowest (0.36) at +0.50 eV."]}, "run_times": {"this_property": ["Our DFT code, r²SCAN single point with density of states (28 atoms, 96 k-points, 525-point k-mesh for the density of states): 3.1 min on 16 vCPUs (AMD EPYC)."]}}